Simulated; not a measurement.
{"formula": "Ba2CaGa2P4", "space_group": "C2/m", "property": "Seebeck coefficient against doping and temperature", "of": {"carriers": "holes"}, "method": {"name": "Boltzmann equation at a constant relaxation time, on HSE06's bands with spin–orbit coupling, as our own script fitted them to its levels and r²SCAN's", "program": "The DFT code and BoltzTraP2 26.3.1", "known_error": "In our tests on 16 doped crystals with gaps under 1 eV in r²SCAN, it missed 66 measured coefficients by 20 μV/K in the median, and nine in ten by under 70."}, "notes": ["BoltzTraP2 interpolated the bands from 459 k-points that symmetry leaves distinct, and misses further points near the edges by about 2 meV.", "Each mass is that of one parabolic band with as many holes and the same conductivity or Seebeck coefficient. Those are of the holes alone, and count the undoped crystal's own among them.", "The values without an axis are for grains of all orientations side by side. In so low a symmetry the axes are the conductivity's principal ones, which are found anew at each doping and temperature.", "While one sign of carrier conducts, the coefficient depends on how the relaxation time changes with energy, and not on its length. The second set of values has scattering in proportion to the density of states, which in doped crystals missed measurements by more, nearly always falling short, and sometimes had the wrong sign.", "The highest power factor is sought among the dopings of 10¹⁷ to 10²¹ per cm³ that give the coefficient the carriers' own sign, and leave the Fermi level within 0.5 eV of the gap.", "Doping only moves the Fermi level in the static crystal's bands, which is crude at 10²¹ per cm³. Phonon drag and polarons are left out, and whether the crystal can be so doped or so heated isn't calculated."], "caution": "Some of these results are doubtful; see the notes after them.", "structure": {"cell": {"a": 15.546, "b": 4.024, "c": 7.554, "beta": 109.68}, "sites": [["Ba", "4i", 0.1253, 0, 0.549], ["Ca", "2a", 0, 0, 0], ["Ga", "4i", 0.3331, 0, 0.0229], ["P", "4i", 0.2109, 0, 0.1758], ["P", "4i", 0.4757, 0, 0.2511]], "relaxed_in": "r²SCAN+rVV10", "starting_structure": "a calculated one from the Alexandria database"}, "values": {"net_doping_per_cm3": [1e+18, 1e+19, 1e+20, 1e+21], "seebeck_coefficient_microvolt_per_K": {"300 K": [620, 422, 230, 59], "600 K": [688, 493, 295, 105], "900 K": [110, 508, 331, 138]}, "seebeck_coefficient_with_scattering_by_density_of_states_microvolt_per_K": {"300 K": [559, 363, 181, 48], "600 K": [634, 458, 264, 90], "900 K": [-387, 385, 306, 120]}, "seebeck_coefficient_by_axis_microvolt_per_K": {"best conducting": {"300 K": [613, 416, 225, 57], "600 K": [686, 488, 291, 101], "900 K": [-145, 521, 327, 133]}, "second": {"300 K": [631, 433, 238, 65], "600 K": [694, 501, 304, 113], "900 K": [559, 494, 338, 144]}, "third": {"300 K": [618, 420, 226, 41], "600 K": [676, 480, 282, 88], "900 K": [154, 500, 319, 129]}}, "conductivity_over_relaxation_time_1e18_per_ohm_m_s": {"300 K": [0.038, 0.38, 3.8, 33], "600 K": [0.034, 0.34, 3.4, 29], "900 K": [0.076, 0.31, 3.0, 27]}, "conductivity_over_relaxation_time_by_axis_1e18_per_ohm_m_s": {"best conducting": {"300 K": [0.064, 0.64, 6.3, 52], "600 K": [0.055, 0.55, 5.4, 46], "900 K": [0.14, 0.49, 4.8, 42]}, "second": {"300 K": [0.041, 0.41, 4.2, 40], "600 K": [0.04, 0.4, 4.0, 37], "900 K": [0.077, 0.39, 3.7, 34]}, "third": {"300 K": [0.008, 0.08, 0.8, 6.1], "600 K": [0.0068, 0.068, 0.67, 5.2], "900 K": [0.014, 0.058, 0.56, 4.6]}}, "undoped_seebeck_coefficient_microvolt_per_K": {"600 K": -305, "900 K": -230}, "undoped_seebeck_coefficient_with_scattering_by_density_of_states_microvolt_per_K": {"600 K": -689, "900 K": -472}, "undoped_seebeck_coefficient_by_axis_microvolt_per_K": {"best conducting": {"600 K": -552, "900 K": -408}, "second": {"600 K": 429, "900 K": 383}, "third": {"600 K": -267, "900 K": -172}}, "undoped_conductivity_over_relaxation_time_1e18_per_ohm_m_s": {"600 K": 0.0029, "900 K": 0.083}, "undoped_conductivity_over_relaxation_time_by_axis_1e18_per_ohm_m_s": {"best conducting": {"600 K": 0.006, "900 K": 0.18}, "second": {"600 K": 0.002, "900 K": 0.052}, "third": {"600 K": 0.00055, "900 K": 0.014}}, "undoped_carriers_of_each_sign_per_cm3": {"600 K": 2.5e+16, "900 K": 7.8e+17}, "fermi_level_below_the_valence_band_top_eV": {"300 K": [-0.12, -0.06, 0.01, 0.13], "600 K": [-0.29, -0.17, -0.05, 0.12], "900 K": [-0.46, -0.31, -0.13, 0.1]}, "conductivity_mass_in_electron_masses": {"300 K": [0.75, 0.75, 0.75, 0.86], "600 K": [0.83, 0.83, 0.84, 0.96], "900 K": [0.93, 0.93, 0.94, 1.1]}, "seebeck_mass_in_electron_masses": {"300 K": [2.7, 2.7, 2.7, 2.0], "600 K": [2.3, 2.3, 2.3, 1.9], "900 K": [2.0, 2.0, 2.0, 1.8]}, "highest_power_factor_over_relaxation_time_1e10_W_per_m_K2_s": {"300 K": 23, "600 K": 41, "900 K": 54}, "doping_at_that_power_factor_per_cm3": {"300 K": 3e+20, "600 K": 4e+20, "900 K": 6e+20}, "seebeck_coefficient_at_that_power_factor_microvolt_per_K": {"300 K": 155, "600 K": 176, "900 K": 181}, "gap_of_these_bands_eV": 0.86}, "ground_state": {"method": "r²SCAN+rVV10", "program": "dft", "energy_above_hull_meV_per_atom": 0, "magnetic_order": "none"}, "notes_on_the_results": {"notes": ["The bands are r²SCAN's, corrected by a fit to HSE06's own levels at 45 k-points. Near the edges the fit misses a point that is left out of it by about 2 meV, on average.", "The bands have a gap of 0.86 eV, against a gap of 0.49 eV in r²SCAN with spin–orbit coupling. HSE06 was made self-consistent on a thin k-mesh, which can widen a narrow gap by about 0.05 eV.", "Within 0.3 eV of their top, the valence bands have maxima at a point near k = (0.99, 0.11, 0) (2 valleys), at the zone-boundary point k = (1, 0, −0.5) (one valley, 0.02 eV lower) and at a point near k = (0.29, 0, 0) (2 valleys, 0.17 eV lower). Here k is in the reciprocal axes of the conventional cell. Valleys with a barrier of under 15 meV between them count as one.", "The undoped crystal's own electrons and holes change the coefficient by 10 μV/K or more up to 10¹⁹ per cm³ at 900 K, and the second set's often at heavier doping and lower temperature too. Those values hang on the gap, and on giving electrons and holes the same relaxation time.", "The undoped values hang on the gap, and the coefficient above all on the assumption that electrons and holes have the same relaxation time. At 600 K they hold only for a perfect crystal, since a real one's defects can outnumber so few carriers. At 300 K the gap is too wide for the sums to give them.", "The remaining notes are on the crystal's structure and ground state.", "In r²SCAN+rVV10, a gap as narrow as this crystal's is often half the real one, or less."]}, "run_times": {"this_property": ["r²SCAN single point, 2 runs (9 atoms): 6 s (48 k-points) and 16 s (200 k-points) on 4 vCPUs (AMD EPYC).", "r²SCAN single point with band energies (9 atoms, 108 k-points, bands at 179 k-points): 10 s on 16 vCPUs (AMD EPYC).", "r²SCAN single point with band energies, 2 runs (9 atoms, 108 k-points): 10 s (bands at 49 k-points) and 16 s (bands at 26 k-points) on 4 vCPUs (AMD EPYC).", "r²SCAN+SOC single point with band energies, 6 runs (9 atoms, 96 k-points): from 9 s (bands at 4 k-points) to 35 s (bands at 128 k-points) on 16 vCPUs (AMD EPYC), summing to 2.2 min.", "Gaussian-process model of a hybrid's correction to the bands, 3 runs: 2 s each on 4 vCPUs (AMD EPYC), summing to 6 s.", "HSE06+SOC single point with band energies, 2 runs (9 atoms, 30 k-points, light settings): 58 s (bands at 15 k-points) and 79 s (bands at 18 k-points) on 16 vCPUs (AMD EPYC).", "BoltzTraP2, band interpolation and Boltzmann transport (9 atoms, 7 bands, 459 irreducible k-points): 6 s on 4 vCPUs (AMD EPYC).", "BoltzTraP2, band interpolation and search for valleys (9 atoms, 7 bands, 459 irreducible k-points): 5 s on 4 vCPUs (AMD EPYC).", "Together these used 79 vCPU-minutes."]}}